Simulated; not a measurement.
{"formula": "Ba3ZnP3", "space_group": "Cmce", "property": "Bader charges", "method": {"name": "r²SCAN+rVV10, with Bader's analysis of the density", "program": "our DFT code", "known_error": "In our tests on over 100 crystals, our DFT code's and VASP's mean charges of an element differed by 0.01 e in the median, and by about 0.3 e at most, in perchlorates, where our DFT code's match a calculation with all the electrons."}, "notes": ["Sites are numbered by element in the order of the structure's list, and are given only where an element's atoms differ by 0.05 e or more.", "A Bader charge is not an oxidation state: in a salt it's usually smaller, and in an alloy it also counts how the atoms share the space.", "Our own script averages the atoms' charges, and gives any maximum of the density on a bond between two like atoms of a non-metal or metalloid to those atoms.", "Electrons between the atoms, as in an electride, count as an atom's unless the density has a maximum there."], "caution": "The crystal's structure or ground state is in some doubt; see the notes after the results.", "values": {"mean_charges_e": {"Ba": 1.32, "Zn": 0.45, "P": -1.47}, "charges_of_unlike_sites_e": {"P1": -1.4, "P2": -1.51}, "mean_basin_volumes_Å3": {"Ba": 29.0, "Zn": 13.5, "P": 36.8}}, "structure": {"cell": {"a": 19.409, "b": 6.644, "c": 13.077}, "sites": [["Ba", "8f", 0, 0.1856, 0.1491], ["Ba", "16g", 0.1729, 0.1965, 0.8699], ["Zn", "8d", 0.4182, 0, 0], ["P", "8f", 0, 0.204, 0.4016], ["P", "16g", 0.1577, 0.1926, 0.6147]], "relaxed_in": "r²SCAN+rVV10", "starting_structure": "a calculated one from the Alexandria database"}, "ground_state": {"method": "r²SCAN+rVV10", "program": "our DFT code", "energy_above_hull_meV_per_atom": 93, "magnetic_order": "ferromagnetic", "kind_of_order_is_decided_in_this_method": false}, "notes_on_the_results": {"notes": ["The remaining notes are on the crystal's structure and ground state.", "The magnetic order is undecided, since the lowest states are too close to rank with confidence. DFT often gives a metal weak moments that the real one lacks, so this one's may not be real.", "The ground state's Fermi level lies about 0.3 eV below a gap of about 0.8 eV, with 4 holes between them for every 28 atoms."]}, "run_times": {"this_property": ["Our DFT code, r²SCAN+rVV10 single point with Bader charges (28 atoms, 120 k-points, spin-polarised): 3.6 min on 16 vCPUs (Intel Xeon)."]}}